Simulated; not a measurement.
{"property": "capture of carriers at a defect's level", "host": "monoclinic HfO₂", "formula": "HfO2", "space_group": "P2_1/c", "defect": "C on a site of O next to Mg on a site of Hf", "symbol": "C_O–Mg_Hf", "level": "(+1/0)", "lies_on": "site 2 of O's 2 kinds (3 Hf at a mean 2.08 Å in the crystal)", "method": "Every value is calculated by DFT, and not measured, in our plane-wave PAW DFT code. Each is under its method's name: the screened hybrid HSE06; DD-r²SCAN, which is r²SCAN with a share of 1/ε∞ = 0.22 of unscreened exact exchange; the middle-range hybrid HISS; or plain r²SCAN, whose gap is too narrow. The cell has 144 sites, on r²SCAN's lattice, with one mean-value k-point and smooth cutoffs centred on 510 eV (HSE06 and HISS) and 540 eV (DD-r²SCAN and r²SCAN). Each charge's start came from a search of many sites, shapes and spins in r²SCAN and HSE06, on an earlier build. HSE06 relaxed those starts. To find two states that a downhill path joins, one charge's structure is then given the other charge and relaxed. Each method relaxed both states at those spins, and followed each along the line through the minima, with closed shells kept unpolarised. Lower electronic states were searched for at both minima's structures, and not at the other points. The points take a looser SCF tolerance than the default, which moved a test's energy by under 0.2 meV. Where the carrier leaves its orbital on the defect, the difference of the two curves is extended as a straight line. Levels have Kumagai and Oba's correction (Phys. Rev. B 89, 195205), and count from that method's own band edges. The ions beyond the cell are added, as a second vibration that a point charge displaces, to the relaxation energies, Huang–Rhys factors, light, barriers and cross-sections. Cross-sections follow Alkauskas, Yan and Van de Walle (Phys. Rev. B 90, 075202), on each method's anharmonic curves. All take HSE06's electron–phonon coupling with the bands within 26 meV of the edge, uncorrected for the cell's charge, and a point charge's Sommerfeld factor at HSE06's harmonic mean mass. That analysis is by our own code. There is no spin–orbit coupling, dispersion term, vibrational entropy or narrowing of the gap by vibrations.", "lab_check": {"result": "This kind missed most of the marks that were set before it was compared with measurements. Only its levels passed. The figures are HSE06's, mostly for Si, Ge and GaN, and no gate oxide or silicon nitride was checked.", "levels": "Passed in HSE06 and DD-r²SCAN, and missed in the other two. 55 of 57 were found, and missed by 0.13 eV on average (10% of the gap), and by up to 0.67. DD-r²SCAN's missed by 0.13, HISS's by 0.18 and r²SCAN's by 0.28. Differences within a host missed by 0.14 eV, which is 90% of their mean size, though those over 0.2 eV had the right sign in 93% of pairs. The only three in oxides (Ga₂O₃ and ZnO) were all about 0.4 eV too shallow (34 to 71% of their depth). HSE06's gaps of GaN and AlN are 8% too narrow, and the other hybrids' 5 to 16% too wide. Oxides' gaps may be further off.", "relaxation_energies": "Missed. 20 were too large by 0.17 eV on average (53% of the measured mean), as an offset and not a factor, and the other hybrids' were larger still. In GaN about 0.07 eV of that comes from how the measured ones are defined. Changes within a host were good to 28%, and those over 0.1 eV had the right sign in 96% of pairs. Ten phonon energies were 37% too low, largely as they leave out the ions beyond the cell.", "light": "Missed. All 16 energies were too low, by 0.45 eV on average (17%; DD-r²SCAN's missed by 12% and HISS's by 11%) and by up to 1.3 in ZnO, though changes over 0.2 eV within a host all had the right sign. Ten widths in GaN were within 11% on average, but their order was unreliable.", "cross_sections": "Missed badly. 30 of 44 got a value. The 16 that release under three times their relaxation energy were off by a median factor of 10, and by up to 10⁵. The other 14 were off by a median factor of about 6,000, and by up to 10¹⁰ or more, nearly all too low, as were all 7 at attractive centres.", "barriers": "Missed. The cross-sections' own had a value for only 11, which missed by 0.02 eV on average, or as much as their size. Of the 16 classical barriers on the curves, 8 were under 0.1 eV, and the rest were 0.12 to 2.3 eV. So a high barrier or a small cross-section here doesn't show that the real capture is slow."}, "known_error": "A random sample, of 69 levels of 25 defects, was repeated in HSE06 in a cell about twice as large, at one k-point. In gaps over 2 eV the levels moved by 0.3% of the gap on average, the relaxation energies by 1.5% of their mean and the barriers by 5% of theirs. In narrower gaps those were 1.3%, 7% and 27%, the last mostly in a few cases. Cross-sections typically moved under twofold, but at worst by over 10⁵ (in Ge). By the later, fuller set of those repeats, about one in nine distances between the minima, and one in seven Huang–Rhys factors, moved by 10% or more. Searching 26 crossings in all coordinates changed their barriers by about 20% of their mean, and lowered 5 by over 0.1 eV. In a small cell, VASP's HSE06 repeated 172 sums of the two relaxation energies to 0.3% of their mean in the wider gaps, and to 0.5% in the narrower. In one more it ended in another electronic state, and was 55% higher. A barrier that rests on an extended curve is rough. Searching 61 defects again, with three times the random moves, found a lower state at 7 of their 183 stable charges (4%).", "definitions": "Q is the mass-weighted distance along the straight line from the higher charge's minimum (x = 0) to the lower's (x = 1). A charge's relaxation energy is its energy at the other's structure above its own minimum. Its phonon energy is from the cell's curvature along Q about that minimum, and its Huang–Rhys factor counts the phonons in its relaxation. A barrier on the curves is the least classical energy at which the two states meet, with the carrier at its band's edge. Tunnelling or a crossing off the line can make a real activation energy far lower, and a repulsive centre's field adds to it. Marcus's is (released − λ)²/4λ, for the mean relaxation energy λ, where the two are within twofold. A capture is inverted if it releases more than the final charge's relaxation energy. Light's energies are vertical ones, between the level and that band's edge. They're given where they lie in the gap and both charges keep the carrier on the defect, and don't show that it glows. A width is at half height, for a Gaussian. It takes one vibration along the line for all those in the cell, and so is narrower than they would give wherever soft and stiff ones both take part. A cross-section is for direct capture by many phonons alone, into one final structure, and is the coefficient over √(3kT/m), with the density-of-states mass. It leaves out capture through excited or hydrogen-like states, other vibrations, Auger capture and light, so a real one can be far larger. The carrier is taken to be in its band, though many oxides trap holes by themselves. A host's atom between the sites, with an empty site beside it, has sometimes just swung aside by about 1 Å, with its bonds whole. A small v is a vacancy.", "notes_with_values_in_HSE06_unless_they_name_another_method": ["In this host HSE06 traps a hole with no defect, about 0.11 eV from its band's edge. So a defect binds one only by as much as its level is deeper than that.", "Some of these results are doubtful; see the notes after them."], "band_gap_eV": {"HSE06": 5.72, "DD-r²SCAN": 6.58, "HISS": 6.58, "r²SCAN": 4.59}, "level_above_valence_band_eV": {"HSE06": 5.35, "DD-r²SCAN": 5.78, "HISS": 6.03, "r²SCAN": 4.5}, "distance_between_the_minima_u½Å": {"HSE06": 4.32, "DD-r²SCAN": 4.53, "HISS": 4.63, "r²SCAN": 3.94}, "longest_move_of_an_atom_Å": {"HSE06": 0.24, "DD-r²SCAN": 0.26, "HISS": 0.26, "r²SCAN": 0.22}, "part_of_each_relaxation_energy_from_ions_beyond_the_cell_eV": 0.28, "states": [{"charge": 1, "net_spin_μB": 1, "structure_in_HSE06": "One Mg lies 0.51 Å from a 7-fold site of Hf, with 6 O at 1.97 to 2.46 Å and 1 C at 2.16 Å. One C lies between the sites, with 2 O at 1.40 to 1.42 Å, 1 Mg at 2.16 Å and 2 Hf at 2.40 to 2.66 Å. A 3-fold site of O is empty, 2.43 Å from the Mg and 1.12 Å from the C. Those two atoms are 2.16 Å apart.", "relaxation_energy_eV": {"HSE06": 1.31, "DD-r²SCAN": 1.43, "HISS": 1.5, "r²SCAN": 1.15}, "phonon_energy_meV": {"HSE06": 22, "DD-r²SCAN": 22, "HISS": 23, "r²SCAN": 22}, "Huang_Rhys_factor": {"HSE06": 50.0, "DD-r²SCAN": 55.0, "HISS": 57.0, "r²SCAN": 43.0}}, {"charge": 0, "net_spin_μB": 2, "structure_in_HSE06": "One Mg lies 0.60 Å from a 7-fold site of Hf, with 5 O at 1.96 to 2.49 Å and 1 C at 2.12 Å. One C lies between the sites, with 2 O at 1.40 to 1.43 Å, 1 Mg at 2.12 Å and 2 Hf at 2.44 to 2.61 Å. A 3-fold site of O is empty, 2.47 Å from the Mg and 1.30 Å from the C. Those two atoms are 2.12 Å apart.", "relaxation_is_a_rough_one_from_an_extended_curve_in": "HSE06, DD-r²SCAN, HISS and r²SCAN", "relaxation_energy_eV": {"HSE06": 1.01, "DD-r²SCAN": 1.0, "HISS": 1.03, "r²SCAN": 0.79}, "phonon_energy_meV": {"HSE06": 19, "DD-r²SCAN": 20, "HISS": 20, "r²SCAN": 18}, "Huang_Rhys_factor": {"HSE06": 42.0, "DD-r²SCAN": 40.0, "HISS": 41.0, "r²SCAN": 31.0}}], "electron_capture": {"reaction": "C_O–Mg_Hf(+1) + e⁻ → C_O–Mg_Hf(0)", "centre": "attractive", "energy_released_eV": {"HSE06": 0.37, "DD-r²SCAN": 0.8, "HISS": 0.55, "r²SCAN": 0.09}, "barrier_rests_on_an_extended_curve_in": "HSE06, DD-r²SCAN, HISS and r²SCAN", "barrier_on_the_curves_eV": {"DD-r²SCAN": 0.01, "HISS": 0.08}, "Marcus's_barrier_eV": {"HSE06": 0.13, "DD-r²SCAN": 0.04, "HISS": 0.1, "r²SCAN": 0.2}, "absorbed_light_that_frees_the_carrier_eV": {"HSE06": 1.68, "DD-r²SCAN": 2.23, "HISS": 2.05, "r²SCAN": 1.24}, "doubts_on_the_cross_section": "An attractive centre often captures much faster through its hydrogen-like states. A value over 2.7e-14 cm² passes what s-wave scattering allows at 300 K, so it only shows that the capture is very fast.", "direct_multiphonon_cross_section_at_300_K_cm²": {"HSE06": 1.5e-15, "DD-r²SCAN": 8.4e-14, "HISS": 8.1e-15, "r²SCAN": 1.1e-16}, "its_range_among_the_hybrids_in_decades": 1.7, "in_HSE06": {"coupling_eV_per_u½Å": 0.015, "coupling_taken_at": "C_O–Mg_Hf(0)", "Sommerfeld_factor_at_300_K": 10.0, "coefficient_at_300_K_cm³_per_s": 1.4e-08, "cross_section_cm²": {"150 K": 4.2e-16, "450 K": 2.5e-15}, "its_activation_energy_near_300_K_eV": 0.04}}, "hole_capture": {"reaction": "C_O–Mg_Hf(0) + h⁺ → C_O–Mg_Hf(+1)", "centre": "neutral", "energy_released_eV": {"HSE06": 5.35, "DD-r²SCAN": 5.78, "HISS": 6.03, "r²SCAN": 4.5}, "barrier_rests_on_an_extended_curve_in": "HSE06, DD-r²SCAN, HISS and r²SCAN", "barrier_on_the_curves_eV": {"HSE06": "over 2.5", "DD-r²SCAN": "over 2.5", "HISS": "over 2.5"}, "Marcus's_barrier_eV": {"HSE06": "over 2.5", "DD-r²SCAN": "over 2.5", "HISS": "over 2.5", "r²SCAN": "over 2.5"}, "emitted_light_eV": {"HSE06": 4.04, "DD-r²SCAN": 4.35, "HISS": 4.53, "r²SCAN": 3.34}, "its_width_at_0_K_eV": {"HSE06": 0.51, "DD-r²SCAN": 0.53, "HISS": 0.53, "r²SCAN": 0.5}, "doubts_on_the_cross_section": "In HSE06 the capture releases over three times its relaxation energy, where one vibration gives far too little, and other routes usually take over.", "direct_multiphonon_cross_section_at_300_K_cm²": {"HSE06": "under 1e-24", "DD-r²SCAN": "under 1e-24", "HISS": "under 1e-24", "r²SCAN": "under 1e-24"}, "in_HSE06": {"coupling_eV_per_u½Å": 0.0062, "coupling_taken_at": "C_O–Mg_Hf(0)", "Sommerfeld_factor_at_300_K": 1.0}}, "agreement_between_methods": {"the_level_lies": {"in the gap's upper half": "HSE06, DD-r²SCAN, HISS and r²SCAN"}, "the_lower_barrier_on_the_curves_is": {"the electron's": "HSE06, DD-r²SCAN, HISS and r²SCAN"}, "the_electron's_capture_is": {"not inverted": "HSE06, DD-r²SCAN, HISS and r²SCAN"}, "the_hole's_capture_is": {"inverted": "HSE06, DD-r²SCAN, HISS and r²SCAN"}, "range_of_λ_among_the_hybrids_as_percent_of_its_mean": 9}, "atoms_in_HSE06": {"orbital_that_takes_the_carrier": "By Löwdin's projections at x = 0.5 and one k-point, which can make like atoms differ, it has 38% on Hf1 (mostly d) and 27% on Hf2 (mostly d), and 5% on the half of the atoms that is furthest from the defect.", "bonds_and_near_distances_that_change_most_Å_from_+1_to_0": ["Hf1–Hf2 3.51 → 3.23", "O1–Mg1 2.331 → 2.574", "O10–Hf1 2.176 → 2.396", "Hf4–O1 2.421 → 2.232", "O11–Hf1 2.127 → 2.266", "O8–Hf1 2.137 → 2.226", "Hf5–O7 2.123 → 2.044"], "columns": "atom | place at x = 0, in Å from the defect's middle | move to x = 1, in Å | moments at x = 0 and 1, in μB | Bader charges likewise", "nearest_atoms": ["Mg1 | 1.19 -0.88 -0.14 | 0.10 0.03 0.03 | 0.06 0.08 | 1.75 1.74", "C1 | -0.73 0.09 -0.34 | 0.04 -0.22 -0.05 | 0.49 0.53 | 0.40 0.38", "O1 | -1.11 -1.26 -0.33 | -0.10 -0.17 -0.10 | 0.13 0.14 | -1.31 -1.31", "O2 | -0.32 0.28 -1.69 | 0.01 -0.14 -0.06 | 0.11 0.13 | -1.29 -1.28", "O3 | 1.46 -2.25 1.25 | 0.00 0.00 0.00 | 0.00 0.00 | -1.45 -1.45", "O4 | 1.85 -2.30 -1.43 | 0.00 0.00 -0.01 | 0.00 0.00 | -1.45 -1.44", "O5 | 2.30 0.41 -1.27 | 0.02 0.02 -0.01 | 0.00 0.00 | -1.46 -1.46", "O6 | 1.81 0.36 1.43 | 0.03 0.01 0.00 | 0.02 0.02 | -1.45 -1.47", "Hf1 | -2.26 1.88 0.14 | 0.19 -0.10 0.10 | 0.07 0.46 | 2.70 2.42", "Hf2 | 0.36 1.45 2.44 | -0.05 0.02 -0.03 | 0.01 0.30 | 2.75 2.54", "O7 | -1.38 2.44 1.98 | -0.07 0.04 0.17 | 0.00 0.04 | -1.38 -1.39", "O8 | -2.99 0.43 -1.25 | 0.02 -0.02 -0.01 | 0.02 0.03 | -1.39 -1.39", "Hf3 | -1.83 -1.12 -2.44 | -0.06 -0.03 -0.04 | 0.02 0.02 | 2.75 2.74", "O9 | -0.87 -0.06 3.05 | -0.01 -0.02 0.01 | 0.00 0.00 | -1.36 -1.37", "Hf4 | -2.21 -3.33 0.27 | 0.01 0.02 -0.03 | 0.01 0.01 | 2.78 2.78", "O10 | -3.33 2.93 -1.44 | 0.02 0.00 -0.01 | 0.00 0.01 | -1.40 -1.40", "O11 | -3.76 2.98 1.17 | 0.01 -0.02 0.01 | 0.01 0.01 | -1.40 -1.41", "Hf5 | -2.60 3.98 2.79 | -0.04 0.02 0.02 | 0.00 0.02 | 2.78 2.76"]}, "curves_in_HSE06": {"columns": "x | Q in u½Å | the cell's energy in eV above its own minimum, of C_O–Mg_Hf(+1) | of C_O–Mg_Hf(0). Brackets mark a point that the curve leaves out, as one charge's electrons are changing their state there or before it, and a dash one that wasn't obtained.", "points": ["-1.45 | -6.25 | 2.625 | (2.936)", "-1.09 | -4.70 | 1.419 | (1.751)", "-0.73 | -3.16 | 0.614 | (0.963)", "-0.37 | -1.58 | 0.148 | (0.507)", "0.00 | 0.00 | 0.000 | (0.359)", "0.25 | 1.08 | 0.066 | (0.326)", "0.50 | 2.16 | 0.261 | 0.172", "0.75 | 3.24 | 0.580 | 0.047", "1.00 | 4.32 | 1.024 | 0.000", "1.44 | 6.20 | 2.099 | 0.173", "1.80 | 7.78 | 3.291 | 0.622", "2.18 | 9.39 | 4.801 | 1.418", "2.55 | 11.03 | (6.510) | 2.618"]}, "host_crystal": {"primitive_cell_Å": ["5.1136 0.0000 -0.0068", "0.0000 5.1816 0.0000", "-0.8647 0.0000 5.2237"], "supercell_matrix": [[-1, 2, -1], [1, 2, 1], [2, -1, -1]], "nearest_image_Å": 12.4, "means_over_directions_in_r²SCAN": {"optical_permittivity": 4.55, "static_permittivity": 17.6, "mean_longitudinal_optical_phonon_meV": 83}, "masses_of_one_band_and_valley_in_HSE06": {"electron": {"density_of_states": 1.6, "harmonic_mean": 1.3}, "hole": {"density_of_states": 3.1, "harmonic_mean": 2.7}}}, "notes_on_the_results": {"notes_with_values_in_HSE06_unless_they_name_another_method": ["In C_O–Mg_Hf(+1), C has left its site.", "This C_O–Mg_Hf(0) lies 1.81 eV above the lowest that was found at that charge, and so is metastable. The level between the two charges' lowest states is at 3.54 eV from the valence band's edge.", "In C_O–Mg_Hf(0), C has left its site."]}, "run_times": ["HSE06 relaxation and search for lower electronic states in our DFT code, 4 runs (144 atoms): 32 to 103 s each on one H100.", "HSE06 in our DFT code: both charges' relaxations, the points of both curves, and the searches for lower electronic states (144 atoms): 330 s on one H100.", "HSE06 relaxation of the perfect supercell, and band edges in the primitive cell, in our DFT code (144 atoms): 19 s on one H200.", "HSE06 electron–phonon couplings with the band edges in our DFT code (144 atoms): 120 s on one H100.", "DD-r²SCAN in our DFT code: both charges' relaxations, the points of both curves, and the searches for lower electronic states (144 atoms): 429 s on one H100.", "DD-r²SCAN relaxation of the perfect supercell, and band edges in the primitive cell, in our DFT code (144 atoms): 17 s on one H200.", "HISS in our DFT code: both charges' relaxations, the points of both curves, and the searches for lower electronic states (144 atoms): 396 s on one H100.", "HISS relaxation of the perfect supercell, and band edges in the primitive cell, in our DFT code (144 atoms): 49 s on one H200.", "r²SCAN in our DFT code: both charges' relaxations, the points of both curves, and the searches for lower electronic states (144 atoms): 2,509 s on 32 vCPUs (AMD EPYC 9755).", "r²SCAN relaxation of the perfect supercell, and band edges in the primitive cell, in our DFT code (144 atoms): 20 s on 32 vCPUs (AMD EPYC)."]}